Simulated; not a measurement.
{"formula": "Mg2Rh3Ge2", "space_group": "R3m", "property": "plasma frequency and Fermi velocity", "method": {"name": "r²SCAN", "program": "The DFT code and BoltzTraP2 26.3.1", "known_error": "In our tests on 28 metals, its plasma frequencies missed the measured ones by 13% in the median and were mostly too high, most of all in the magnets Fe and FeSn, at 1.7 and 2.6 times the measured."}, "notes": ["BoltzTraP2 interpolated the bands from 213 irreducible k-points. The sums over the Fermi surface are at 300 K, without spin–orbit coupling. The plasma frequency is Drude's, unscreened. All electrons are taken to have one mean free path λ, which isn't calculated. Correlations that make electrons heavier are left out."], "structure": {"cell": {"a": 4.264, "c": 20.566}, "sites": [["Mg", "3a", 0, 0, 0], ["Mg", "3a", 0, 0, 0.481], ["Rh", "3a", 0, 0, 0.1234], ["Rh", "3a", 0, 0, 0.6125], ["Rh", "3a", 0, 0, 0.87], ["Ge", "3a", 0, 0, 0.2467], ["Ge", "3a", 0, 0, 0.7418]], "relaxed_in": "r²SCAN", "starting_structure": "a calculated one from the Open Quantum Materials Database"}, "values": {"plasma_frequency_eV": 4.78, "rms_fermi_velocity_1e5_m_per_s": 4.92, "resistivity_times_mean_free_path_1e-16_ohm_m2": 11.6, "lowest_plasma_frequency_eV": 3.63, "highest_plasma_frequency_eV": 5.26, "resistivity_times_mean_free_path_along_best_axis_1e-16_ohm_m2": 9.49, "resistivity_times_mean_free_path_along_worst_axis_1e-16_ohm_m2": 21.2}, "ground_state": {"method": "r²SCAN", "program": "dft", "energy_above_hull_meV_per_atom": 59, "magnetic_order": "none"}, "notes_on_the_results": {"notes": ["The plasma frequency is 5.26 eV in the ab plane and 3.63 along c, with a root mean square of 4.78. On their own k-mesh, these sums have 0.56 states per eV and atom at the Fermi level.", "The resistivity times λ is 9.49 × 10⁻¹⁶ Ω m² in the ab plane and 21.2 along c, with a harmonic mean of 11.6."]}, "run_times": {"this_property": ["r²SCAN single point with band energies, 2 runs (7 atoms, 500 k-points): 18 s (bands at 98 k-points) and 29 s (bands at 213 k-points) on 4 vCPUs (AMD EPYC).", "r²SCAN single point with band energies (7 atoms, 500 k-points, bands at 320 k-points): 14 s on 16 vCPUs (AMD EPYC).", "BoltzTraP2, band interpolation and Boltzmann transport, 2 runs (7 atoms, 4 bands): 8 s (98 irreducible k-points) and 8 s (213 irreducible k-points) on 4 vCPUs (AMD EPYC).", "Together these used 7.9 vCPU-minutes."]}}